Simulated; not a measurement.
{"material": "amorphous Ge₆Sb₆Te₈₈", "nominal_atomic_percent": {"Ge": 6.0, "Sb": 6.0, "Te": 88.0}, "how_its_cells_were_made": "A learned potential (a NEP) cooled 6 melts of about 100 atoms (starting temperature 1200 K) at 0.7 K/ps, under 0.3 GPa, and another, PET-MAD, annealed them. VASP, in r²SCAN+rVV10 without spin, then relaxed each glass's atoms and volume at 0 K. The melts were cooled under a load, which was chosen to bring six trial glasses near their measured densities. So fast a quench leaves more disorder than a real glass has, and the composition may really crystallise or unmix.", "cell": "Number 1 of 6. One cell's values scatter about the glass's.", "atoms_in_the_cell": {"Ge": 6, "Sb": 6, "Te": 88}, "structure": {"method": "A learned potential's quench, last relaxed in r²SCAN+rVV10 by our DFT code.", "cubic_cell_side_angstrom": 15.281, "positions_angstrom": {"Ge": [[15.02, 0.08, 1.94], [1.4, 7.93, 4.23], [11.8, 11.07, 6.4], [9.26, 0.84, 11.65], [13.32, 10.04, 15.18], [0.19, 1.79, 5.74]], "Sb": [[0.12, 1.39, 14.45], [9.7, 10.07, 1.03], [6.07, 12.18, 1.09], [0.25, 9.9, 10.02], [2.75, 1.61, 8.69], [0.64, 4.43, 6.35]], "Te": [[13.74, 3.47, 0.07], [6.76, 5.59, 0.17], [13.3, 2.32, 2.66], [13.41, 11.25, 11.41], [9.27, 9.15, 12.01], [10.58, 10.83, 13.7], [8.83, 12.77, 1.62], [2.45, 0.36, 11.27], [10.43, 13.24, 5.82], [5.6, 13.27, 10.25], [0.53, 3.56, 9.12], [13.06, 7.36, 0.55], [13.4, 0.09, 12.71], [3.49, 8.75, 7.96], [3.93, 7.73, 3.47], [2.32, 11.94, 9.92], [10.13, 15.04, 15.19], [8.33, 12.7, 9.98], [8.32, 8.33, 6.37], [12.8, 13.52, 15.16], [2.93, 7.38, 12.31], [3.4, 7.46, 0.72], [6.55, 11.38, 4.47], [4.08, 4.44, 4.67], [7.08, 5.85, 11.84], [13.11, 0.62, 5.35], [5.68, 13.11, 13.72], [6.81, 9.39, 0.58], [7.7, 8.9, 3.54], [12.3, 11.41, 1.98], [3.42, 11.49, 13.31], [14.52, 6.57, 10.42], [8.55, 3.68, 1.56], [7.59, 14.98, 4.18], [9.3, 4.14, 8.54], [12.97, 2.12, 9.42], [4.56, 4.62, 11.31], [12.44, 9.02, 4.83], [7.66, 6.79, 9.36], [6.03, 9.35, 9.59], [12.28, 7.6, 7.34], [0.63, 10.14, 0.84], [10.42, 1.64, 2.91], [7.51, 1.36, 0.09], [13.13, 4.88, 6.14], [11.1, 5.53, 12.5], [1.33, 15.07, 7.05], [0.17, 13.74, 11.42], [9.11, 13.7, 12.6], [10.48, 6.83, 15.04], [10.37, 9.68, 8.15], [2.99, 11.44, 7.21], [11.86, 7.91, 11.24], [13.83, 14.19, 8.48], [3.64, 11.16, 3.98], [5.83, 0.16, 2.0], [0.96, 9.37, 12.72], [9.55, 6.31, 2.82], [3.22, 0.9, 0.2], [0.93, 7.75, 6.75], [2.25, 13.87, 1.34], [10.08, 2.68, 5.47], [10.4, 0.74, 9.25], [11.68, 13.38, 10.15], [2.6, 4.86, 0.49], [8.08, 12.36, 6.87], [11.81, 4.76, 9.52], [0.36, 5.93, 2.95], [6.77, 1.84, 8.75], [1.21, 1.93, 3.34], [0.95, 12.85, 14.04], [4.16, 1.77, 5.39], [0.61, 10.41, 3.56], [6.81, 1.73, 11.47], [5.74, 5.37, 6.69], [4.91, 3.81, 14.48], [1.22, 3.02, 12.29], [5.32, 9.11, 12.23], [5.23, 14.79, 8.03], [10.7, 2.09, 13.43], [0.33, 5.78, 12.82], [7.1, 2.12, 5.42], [3.35, 13.92, 4.02], [14.28, 13.81, 4.02], [9.38, 5.71, 5.63], [14.2, 11.7, 7.25], [12.89, 6.09, 3.35], [3.8, 5.6, 8.7]]}}, "density": {"method": "The volume that VASP's r²SCAN+rVV10 gave after the learned potential's quench.", "known_error": "It was about 4% under the measured density in 32 chalcogenide glasses and films.", "g_per_cm3": 5.77}, "thermal_conductivity": {"method": "Calculated by the harmonic theory of Allen and Feldman, in r²SCAN+rVV10 without spin, by our plane-wave PAW DFT code. That relaxed the cell's atoms again at its volume, to 0.003 eV/Å, and found its force constants by perturbation theory, at 300 eV and Γ. They were interpolated to 4×4×4 wavevectors. The long-ranged forces of the Born charges are left out in this cell, where the filled and empty levels at that k-point, which may be a defect's, lie within 0.5 eV, and the levels there are smeared by 0.05 eV. A mode's diffusivity sums its couplings to the others by the heat flux, and we gave that sum's delta function a Gaussian's standard deviation of 0.25 meV, which is four spacings of the lower half of the modes. The modes have Bose–Einstein statistics, and the structure is frozen at every temperature. Anharmonicity, the long free paths of sound waves, any electrons' heat and a film's interfaces are left out.", "known_error": "It usually reads low, and it failed its check on changes. For about 35 chalcogenide glasses and films at room temperature, it gave a median of about 0.75 of the measured value, and 0.6 to 1.15 for eight in ten. Most bulk selenides read about 0.7, as did Ge₂Sb₂Te₅, the best-measured film, while one laboratory's films and two Te-rich glasses mostly read high. It followed the changes among bulk Ge–Ga–Se glasses, but among like tellurides it did worse than assuming none. Other temperatures are unchecked, and many such glasses soften or crystallise below 600 K.", "cautions": ["Some of these results are doubtful; see the notes after them."], "at_300_k_w_per_m_k": 0.158, "along_x_y_and_z_at_300_k_w_per_m_k": [0.153, 0.158, 0.164], "by_temperature_w_per_m_k": {"100 K": 0.15, "150 K": 0.155, "200 K": 0.157, "250 K": 0.158, "300 K": 0.158, "400 K": 0.159, "500 K": 0.159, "600 K": 0.159}, "notes_on_the_results": {"cautions": ["In this cell, some interpolated modes away from Γ are imaginary, and are left out."]}}, "run_times": ["r²SCAN+rVV10 relaxation, perturbation theory and Allen–Feldman sums in our DFT code (100 atoms): 4,251 s on 16 vCPUs (AMD EPYC)."]}